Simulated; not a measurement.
{"formula": "SiC", "space_group": "P6_3mc", "property": "a dopant's or impurity's charge states, levels and formation energy", "of": {"defect": "Ta on C's site", "site": ["C", "2a", 0, 0, 0.1874]}, "series": ["Guests on C's site in SiC (P6_3mc)", "Ta on C's site in different crystals"], "results": {"r²SCAN": {"method": {"name": "r²SCAN supercell at one k-point, searched from several starting structures in PBEsol, corrected for its size, and set against HSE06's band edges, with the energies of the states that are stable or nearly so from a larger supercell of 184 atoms", "program": "VASP 6.6.1 for the supercells and the alignment of the band edges, and our DFT code for the host's permittivities, gap in HSE06 and competing phases, with our own scripts for the search, the relaxations and the size correction", "known_error": "As it's run here, against 33 measured levels of 4d and 5d metals on a site (21 in Si or Ge), this method was 0.18 eV off on average, or 14% of the gap (35% at worst), and mostly too high, where guessing mid-gap is 26% off. Any that it didn't find in the gap (5) count as at its edge. That passed our mark. The tests of the method as it's run here weren't blind: the calculation, and our rules for which values count, were refined after results on those cases had been seen, though nothing was fitted to them. Formation energies were checked only for 8 interstitial 3d metals in Si, and were 0.43 eV (16%) from measured ones on average, and mostly too low.", "formation_energies": "They are VASP's, all lowered by 0.09 eV, which is our DFT code's difference from it on single points at a charge of +1, each with its own elements. That is because VASP's PAW files here are lighter."}, "values": {"host_band_gap_in_HSE06_eV": 3.14, "stable_charges": [3, 2, 1, 0, -1], "transition_levels": [{"charges": "+3/+2", "above_valence_band_eV": 0.51, "below_conduction_band_eV": 2.63}, {"charges": "+2/+1", "above_valence_band_eV": 1.36, "below_conduction_band_eV": 1.78}, {"charges": "+1/0", "rests_on": "the carrier's orbital in the distorted cell without it, which avoids self-interaction", "above_valence_band_eV": 2.36, "below_conduction_band_eV": 0.78, "kind": "electron localised at the defect"}, {"charges": "0/-1", "above_valence_band_eV": null, "below_conduction_band_eV": null}], "formation_energy_with_fermi_level_at_valence_band_top_eV": {"+5": 6.58, "+4": 5.99, "+3": 5.9, "+2": 6.41, "+1": 7.77, "0": 10.13, "-1": 13.18}, "formation_energy_with_fermi_level_in_mid_gap_eV": 9.34, "growth_for_these_energies": {"favours_the_defect": "most", "chemical_potentials_from_elements_at_0_K_eV": {"Ta": -0.98, "C": -0.39}, "in_equilibrium_with": ["solid TaSi₂ from the Materials Project", "solid Ta₆C₅ (structure by analogy)"]}, "unpaired_electrons": {"+3": null, "+2": 1, "+1": 0, "0": 1, "-1": 0}, "capture_of_a_carrier": {"charge_before": 2, "captures": "electron", "zero_phonon_line_eV": 1.78, "relaxation_energy_eV": 0.42, "mean_phonon_energy_meV": null, "huang_rhys_factor": null, "classical_barrier_to_nonradiative_capture_eV": null, "emission_peak_if_radiative_eV": 1.36, "emission_width_at_300_K_eV": null}}, "bader_charges": {"method": "Bader's partition of r²SCAN's density in our DFT code, on VASP's structures and spins, in units of e. They are usually much smaller than formal charges.", "by_the_cell's_charge": {"+3": {"guest": 1.16, "atom_that_it_replaces": -2.89, "nearest_neighbours": [{"element": "Si", "count": 3, "mean_charge": 2.08, "in_the_perfect_crystal": 2.89}, {"element": "C", "count": 3, "mean_charge": -2.57, "in_the_perfect_crystal": -2.89}]}, "+2": {"guest": 0.8, "atom_that_it_replaces": -2.89, "nearest_neighbours": [{"element": "Si", "count": 4, "mean_charge": 2.24, "in_the_perfect_crystal": 2.89}, {"element": "C", "count": 3, "mean_charge": -2.82, "in_the_perfect_crystal": -2.89}]}, "+1": {"guest": -0.06, "atom_that_it_replaces": -2.89, "nearest_neighbours": [{"element": "Si", "count": 4, "mean_charge": 2.27, "in_the_perfect_crystal": 2.89}, {"element": "C", "count": 3, "mean_charge": -2.83, "in_the_perfect_crystal": -2.89}]}, "−1": {"guest": 0.49, "atom_that_it_replaces": -2.89, "nearest_neighbours": [{"element": "Si", "count": 4, "mean_charge": 1.86, "in_the_perfect_crystal": 2.89}, {"element": "C", "count": 3, "mean_charge": -2.86, "in_the_perfect_crystal": -2.89}]}}}, "second_code": {"method": "Our DFT code repeated the stable states in r²SCAN as single points on VASP's structures and spins, with its own PAW files and its own energies of the elements. It then searched each for a lower electronic state, with the spin free and the atoms held. The structures, the band edges, any change in a larger supercell and any hydrogen-like estimate are taken from the first calculation, so those aren't checked. For a localised carrier only the closed shell at its structure was repeated, since its energy is taken from that.", "levels_above_valence_band": {"(+3/+2)": {"VASP_eV": 0.51, "dft_eV": 0.54, "difference_as_percent_of_the_gap": 1.0}, "(+2/+1)": {"VASP_eV": 1.36, "dft_eV": 1.36, "difference_as_percent_of_the_gap": 0.2}, "(+1/0)": {"VASP_eV": 2.36, "dft_eV": 2.34, "difference_as_percent_of_the_gap": -0.5}}, "formation_energy_from_the_elements_in_mid_gap": {"VASP_eV": 8.83, "dft_eV": 8.75, "difference_as_percent": -1.0}, "search_by_charge": {"+3": "It found no state more than 0.05 eV lower.", "+2": "It found no state more than 0.05 eV lower.", "+1": "It found no state more than 0.05 eV lower.", "−1": "It found no state more than 0.05 eV lower."}}, "g0w0": {"method": "Our DFT code ran G₀W₀ from r²SCAN, without spin–orbit coupling, on the host's own cell, with a k-mesh of 6×6×2, and on the defect's closed shells, with the supercell's 96 sites and one k-point. A closed shell's quasiparticle gives the level with the atoms held, and our own code corrects that for the cell's size, taking its charge as a point. VASP's energy of the relaxation that follows is added where an electron leaves, and subtracted where one arrives. A level that takes several electrons at once is the mean of its steps. These levels weren't converged in the cell's size or checked against measurements, and a d or f level can depend strongly on the functional from which G₀W₀ starts.", "host's_gap_eV": 3.47, "levels": {"(+3/+2)": {"r²SCAN's_level_as_percent_of_HSE06's_gap": 16, "G₀W₀'s_level_above_its_valence_band_eV": 0.47, "as_percent_of_its_gap": 13, "steps": [{"from_charge": 3, "to_charge": 2, "G₀W₀'s_level_with_the_atoms_held_eV": 1.52, "r²SCAN's_relaxation_energy_eV": 1.06, "change_in_a_larger_supercell_eV": 0.01}]}, "(+2/+1)": {"r²SCAN's_level_as_percent_of_HSE06's_gap": 43, "G₀W₀'s_level_above_its_valence_band_eV": 1.36, "as_percent_of_its_gap": 39, "steps": [{"from_charge": 1, "to_charge": 2, "G₀W₀'s_level_with_the_atoms_held_eV": 0.5, "r²SCAN's_relaxation_energy_eV": 0.83, "change_in_a_larger_supercell_eV": 0.03}]}}}}, "HSE06": {"method": {"name": "HSE06 supercell at one k-point, with the atoms relaxed from where r²SCAN left them after a search in PBEsol, and corrected for its size, with r²SCAN's changes of energy in a larger supercell of 184 atoms", "program": "Our DFT code, after the semilocal runs in VASP 6.6.1, with our own scripts for the search, the relaxations and the size correction", "known_error": "As it's run here, against 33 measured levels of 4d and 5d metals on a site (21 in Si or Ge), this method was 0.12 eV off on average, or 10% of the gap (32% at worst), and mostly too high, where guessing mid-gap is 26% off. Any that it didn't find in the gap (6) count as at its edge. That passed our mark. The tests of the method as it's run here weren't blind: the calculation, and our rules for which values count, were refined after results on those cases had been seen, though nothing was fitted to them."}, "values": {"host_band_gap_eV": 3.14, "stable_charges": [3, 2, 1, 0, -1], "transition_levels": [{"charges": "+3/+2", "above_valence_band_eV": 0.4, "below_conduction_band_eV": 2.74}, {"charges": "+2/+1", "above_valence_band_eV": 1.28, "below_conduction_band_eV": 1.86}, {"charges": "+1/0", "above_valence_band_eV": 2.43, "below_conduction_band_eV": 0.71}, {"charges": "0/-1", "above_valence_band_eV": 2.77, "below_conduction_band_eV": 0.37}], "capture_of_a_carrier": {"charge_before": 2, "captures": "electron", "zero_phonon_line_eV": 1.86, "relaxation_energy_eV": 0.42, "mean_phonon_energy_meV": null, "huang_rhys_factor": null, "classical_barrier_to_nonradiative_capture_eV": null, "emission_peak_if_radiative_eV": 1.44, "emission_width_at_300_K_eV": null}}}, "DD-RSH-CAM": {"method": {"name": "DD-RSH-CAM supercell at one k-point, with the atoms relaxed from where r²SCAN left them after a search in PBEsol, and corrected for its size, with r²SCAN's changes of energy in a larger supercell of 184 atoms", "program": "Our DFT code, after the semilocal runs in VASP 6.6.1, with our own scripts for the search, the relaxations and the size correction", "known_error": "As it's run here, against 31 measured levels of 4d and 5d metals on a site (21 in Si or Ge), this method was 0.17 eV off on average, or 13% of the gap (32% at worst), and mostly too high, where guessing mid-gap is 25% off. Any that it didn't find in the gap (6) count as at its edge. That passed our mark. It gave no value for 2 more. The tests of the method as it's run here weren't blind: the calculation, and our rules for which values count, were refined after results on those cases had been seen, though nothing was fitted to them."}, "values": {"host_band_gap_eV": 3.34, "stable_charges": [3, 2, 1, 0, -1], "transition_levels": [{"charges": "+3/+2", "above_valence_band_eV": 0.5, "below_conduction_band_eV": 2.84}, {"charges": "+2/+1", "above_valence_band_eV": 1.43, "below_conduction_band_eV": 1.91}, {"charges": "+1/0", "above_valence_band_eV": 2.57, "below_conduction_band_eV": 0.77}, {"charges": "0/-1", "above_valence_band_eV": 2.86, "below_conduction_band_eV": 0.48}], "capture_of_a_carrier": {"charge_before": 2, "captures": "electron", "zero_phonon_line_eV": 1.91, "relaxation_energy_eV": 0.36, "mean_phonon_energy_meV": null, "huang_rhys_factor": null, "classical_barrier_to_nonradiative_capture_eV": null, "emission_peak_if_radiative_eV": 1.56, "emission_width_at_300_K_eV": null}}}}, "agreement": "The functionals r²SCAN, HSE06 and DD-RSH-CAM agree that this defect can turn positive (a donor level) or negative (an acceptor level), and that it is stable at a charge of +3, +2, +1, 0 and −1. A level counts here however deep it is, and needn't dope the crystal. Of the levels that can be compared, (+3/+2) differs most: r²SCAN, HSE06 and DD-RSH-CAM put it 16%, 13% and 15% of the way up their gaps, and differ by 3% of the gap. Levels that aren't settled in r²SCAN are left out of this comparison, and may differ more. These results aren't independent: the hybrids start from r²SCAN's structures and spins, or from each other's, and try no other charge, and r²SCAN takes HSE06's band edges.", "formation_energy_from_the_elements_in_mid_gap": {"about": "The guest comes from its element at 0 K, and any atom that it replaces returns to its own, so no compound limits their chemical potentials. The Fermi level is in the middle of HSE06's gap, and each method has its own lowest charge there. The elements have r²SCAN's structures and magnetic orders in each method, but for weak moments and moves worth under 0.05 eV, and any change that r²SCAN found in a larger supercell is added in each. Unless it's noted otherwise, the r²SCAN and rev-vdW-DF2 values are VASP's, shifted by our DFT code's difference from it on single points in r²SCAN. The HSE06 value comes from the same code and supercells as its levels, with no dispersion forces. The rev-vdW-DF2 value comes from single points in VASP on r²SCAN's structures and spins, at each charge within 0.5 eV of the lowest in r²SCAN. HSE06's and rev-vdW-DF2's formation energies haven't been checked against measurements. HSE06's value rests on elemental Ta, and a hybrid is poorly suited to a metal with partly filled d bands.", "r²SCAN": {"program": "VASP, shifted towards our DFT code", "charge": 1, "energy_eV": 8.75}, "HSE06": {"program": "our DFT code", "charge": 1, "energy_eV": 8.63, "by_charge_with_fermi_level_at_valence_band_top_eV": {"+3": 5.38, "+2": 5.78, "+1": 7.06, "0": 9.49, "−1": 12.27}}, "rev-vdW-DF2": {"program": "VASP, shifted towards our DFT code", "charge": 1, "energy_eV": 8.52}, "agreement": {"on_the_sign": "they agree", "spread_eV": 0.23, "spread_as_percent_of_the_mean_size": 3}}, "explaining_quantities": {"about": "These are for the first supercell, and the charges that came out stable, except those whose energy is only an estimate. Each functional relaxes from the last one's structure, and stops once it's predicted to gain under 8 meV more (16 in r²SCAN, after its first step), so distances may be a few hundredths of an Å off its own minimum, or still the last one's. One k-point can split bonds that should be equal, by as much as 6% for a soft centre in a narrow gap, and so a splitting of that size doesn't show a real distortion. A guest's move off its site may be false too. Orbitals are Kohn–Sham ones at the supercell's one k-point, which misses the band edges, and count from that functional's own valence-band top with no correction for the cell's charge, so they aren't transition levels. The nearest atoms needn't all be bonded.", "host_band_edges_on_r²SCAN's_structure_with_the_mean_potentials_aligned": {"r²SCAN": {"valence_band_top_eV": 0.0, "conduction_band_bottom_eV": 2.61}, "HSE06": {"valence_band_top_eV": -0.48, "conduction_band_bottom_eV": 2.66}}, "host_static_permittivity_in_r²SCAN_principal_values": [9.8, 9.8, 10.4], "r²SCAN": {"moments_and_shares": "within VASP's atomic spheres", "nearest_atoms_of_the_replaced_atom_Å": {"Si": [1.89, 1.89, 1.89, 1.89]}, "by_charge": {"+3": {"is_settled": false, "nearest_atoms_Å": {"C": [2.11, 2.12, 2.13], "Si": [2.35, 2.35, 2.35, 2.64]}, "guest_off_its_site_Å": 1.37, "largest_move_of_a_host_atom_Å": 0.43, "the_cell's_moment_μB": 0, "highest_filled_orbital": {"eV": -0.06, "percent_on_the_guest": 31}, "lowest_empty_orbital": {"eV": 1.72, "percent_on_the_guest": 48}}, "+2": {"nearest_atoms_Å": {"C": [2.3, 2.57, 2.58, 2.83, 2.83], "Si": [2.34, 2.35, 2.36, 2.64]}, "guest_off_its_site_Å": 0.94, "largest_move_of_a_host_atom_Å": 1.09, "the_cell's_moment_μB": 1, "moment_on_the_guest_μB": 0.54, "highest_filled_orbital": {"eV": 0.54, "percent_on_the_guest": 69}, "lowest_empty_orbital": {"eV": 1.72, "percent_on_the_guest": 69}}, "+1": {"nearest_atoms_Å": {"Si": [2.29, 2.29, 2.3, 2.66], "C": [2.39, 2.39, 2.4]}, "guest_off_its_site_Å": 0.93, "largest_move_of_a_host_atom_Å": 0.49, "the_cell's_moment_μB": 0, "highest_filled_orbital": {"eV": 0.65, "percent_on_the_guest": 49}, "lowest_empty_orbital": {"eV": 2.49, "percent_on_the_guest": 56}}, "0": {"nearest_atoms_Å": {"Si": [2.26, 2.26, 2.27, 2.64, 2.78], "C": [2.34, 2.37, 2.41]}, "guest_off_its_site_Å": 1.0, "largest_move_of_a_host_atom_Å": 0.51, "percent_of_the_trapped_carrier_on_the_guest": 58}, "-1": {"nearest_atoms_Å": {"C": [2.27, 2.58, 2.59], "Si": [2.3, 2.3, 2.32, 2.63, 2.83]}, "guest_off_its_site_Å": 0.98, "largest_move_of_a_host_atom_Å": 1.05, "the_cell's_moment_μB": 0, "highest_filled_orbital": {"eV": 1.87, "percent_on_the_guest": 29}, "lowest_empty_orbital": {"eV": 2.87, "percent_on_the_guest": 10}}}}, "HSE06": {"moments_and_shares": "Hirshfeld's and Voronoi's, in our DFT code", "nearest_atoms_of_the_replaced_atom_Å": {"Si": [1.89, 1.89, 1.89, 1.89]}, "by_charge": {"+3": {"nearest_atoms_Å": {"C": [2.09, 2.1, 2.11], "Si": [2.35, 2.35, 2.36]}, "guest_off_its_site_Å": 1.39, "largest_move_of_a_host_atom_Å": 0.42, "the_cell's_moment_μB": 0, "highest_filled_orbital": {"eV": -0.01, "percent_on_the_guest": 18}, "lowest_empty_orbital": {"eV": 2.37, "percent_on_the_guest": 24}}, "+2": {"nearest_atoms_Å": {"C": [2.28, 2.54, 2.55, 2.83, 2.83], "Si": [2.34, 2.35, 2.37, 2.64]}, "guest_off_its_site_Å": 0.95, "largest_move_of_a_host_atom_Å": 1.1, "the_cell's_moment_μB": 1, "moment_on_the_guest_μB": 0.59, "highest_filled_orbital": {"eV": 0.64, "percent_on_the_guest": 46}, "lowest_empty_orbital": {"eV": 2.41, "percent_on_the_guest": 40}}, "+1": {"nearest_atoms_Å": {"Si": [2.28, 2.29, 2.29, 2.67], "C": [2.36, 2.36, 2.37]}, "guest_off_its_site_Å": 0.96, "largest_move_of_a_host_atom_Å": 0.48, "the_cell's_moment_μB": 0, "highest_filled_orbital": {"eV": 0.76, "percent_on_the_guest": 30}, "lowest_empty_orbital": {"eV": 3.05, "percent_on_the_guest": 27}}, "0": {"nearest_atoms_Å": {"Si": [2.26, 2.27, 2.28, 2.65, 2.76, 2.82], "C": [2.32, 2.34, 2.39]}, "guest_off_its_site_Å": 1.02, "largest_move_of_a_host_atom_Å": 0.49, "the_cell's_moment_μB": 1, "moment_on_the_guest_μB": 0.4, "highest_filled_orbital": {"eV": 2.11, "percent_on_the_guest": 32}, "lowest_empty_orbital": {"eV": 3.26, "percent_on_the_guest": 20}}, "-1": {"nearest_atoms_Å": {"C": [2.26, 2.58, 2.59], "Si": [2.31, 2.31, 2.32, 2.61]}, "guest_off_its_site_Å": 0.98, "largest_move_of_a_host_atom_Å": 1.06, "the_cell's_moment_μB": 0, "highest_filled_orbital": {"eV": 2.0, "percent_on_the_guest": 15}, "lowest_empty_orbital": {"eV": 3.4, "percent_on_the_guest": 2}}}}, "DD-RSH-CAM": {"moments_and_shares": "Hirshfeld's and Voronoi's, in our DFT code", "nearest_atoms_of_the_replaced_atom_Å": {"Si": [1.89, 1.89, 1.89, 1.89]}, "by_charge": {"+3": {"nearest_atoms_Å": {"C": [2.09, 2.1, 2.11], "Si": [2.35, 2.35, 2.36]}, "guest_off_its_site_Å": 1.39, "largest_move_of_a_host_atom_Å": 0.43, "the_cell's_moment_μB": 0, "highest_filled_orbital": {"eV": -0.01, "percent_on_the_guest": 18}, "lowest_empty_orbital": {"eV": 2.62, "percent_on_the_guest": 24}}, "+2": {"nearest_atoms_Å": {"C": [2.29, 2.53, 2.54, 2.84, 2.84], "Si": [2.33, 2.33, 2.39, 2.64]}, "guest_off_its_site_Å": 0.95, "largest_move_of_a_host_atom_Å": 1.1, "the_cell's_moment_μB": 1, "moment_on_the_guest_μB": 0.59, "highest_filled_orbital": {"eV": 0.59, "percent_on_the_guest": 45}, "lowest_empty_orbital": {"eV": 2.63, "percent_on_the_guest": 40}}, "+1": {"nearest_atoms_Å": {"Si": [2.29, 2.29, 2.3, 2.68, 2.85, 2.85, 2.85], "C": [2.36, 2.36, 2.37]}, "guest_off_its_site_Å": 0.96, "largest_move_of_a_host_atom_Å": 0.49, "the_cell's_moment_μB": 0, "highest_filled_orbital": {"eV": 0.77, "percent_on_the_guest": 30}, "lowest_empty_orbital": {"eV": 3.32, "percent_on_the_guest": 26}}, "0": {"nearest_atoms_Å": {"Si": [2.26, 2.28, 2.28, 2.66, 2.76, 2.81], "C": [2.32, 2.34, 2.39]}, "guest_off_its_site_Å": 1.02, "largest_move_of_a_host_atom_Å": 0.5, "the_cell's_moment_μB": 1, "moment_on_the_guest_μB": 0.39, "highest_filled_orbital": {"eV": 2.12, "percent_on_the_guest": 31}, "lowest_empty_orbital": {"eV": 3.5, "percent_on_the_guest": 18}}, "-1": {"nearest_atoms_Å": {"C": [2.26, 2.57, 2.59], "Si": [2.31, 2.31, 2.32, 2.62]}, "guest_off_its_site_Å": 0.98, "largest_move_of_a_host_atom_Å": 1.07, "the_cell's_moment_μB": 0, "highest_filled_orbital": {"eV": 1.99, "percent_on_the_guest": 14}, "lowest_empty_orbital": {"eV": 3.62, "percent_on_the_guest": 2}}}}}, "structure": {"host": {"relaxed_in": "r²SCAN", "relaxed_by": "our DFT code", "cell": {"a": 3.078, "c": 10.077}, "sites": [["Si", "2a", 0, 0, 0], ["Si", "2b", "1/3", "2/3", 0.2501], ["C", "2a", 0, 0, 0.1874], ["C", "2b", "1/3", "2/3", 0.4381]], "starting_structure": "a calculated one from the Alexandria database"}, "defect_in_r²SCAN": {"supercell_vectors_Å": [[0.0, 0.0, 10.077], [9.233, 5.331, 0.0], [0.0, 10.662, 0.0]], "the_16_nearest_atoms_from_the_guest_by_charge_Å": {"+3, not settled": [["C", -0.43, 0.24, -2.06], ["C", -0.43, 2.02, 0.48], ["C", -1.97, -0.66, 0.48], ["Si", 1.35, 1.36, 1.35], ["Si", 1.37, -0.8, -1.73], ["Si", -0.52, -1.86, 1.34], ["Si", -0.43, 2.13, -1.51], ["Si", -2.06, -0.71, -1.5], ["Si", -2.07, 1.18, 1.19], ["Si", 2.55, -1.48, 1.05], ["C", 2.75, 2.1, 0.47], ["C", 2.76, 0.27, -2.12], ["C", 1.14, -2.54, -2.12], ["C", -0.46, -3.44, 0.47], ["C", 1.14, 1.18, 3.13], ["C", -0.46, -1.58, 3.13]], "+2": [["C", -1.07, 0.61, -1.93], ["Si", 0.67, 1.63, 1.54], ["Si", -1.09, -1.41, 1.53], ["Si", 0.55, -0.32, -2.28], ["C", -0.96, 2.28, 0.67], ["C", -2.47, -0.32, 0.68], ["Si", 1.99, -1.16, 1.29], ["C", 2.08, 0.6, -1.82], ["C", 0.52, -2.11, -1.82], ["Si", -1.01, 2.4, -1.23], ["Si", -2.59, -0.34, -1.23], ["Si", -2.53, 1.45, 1.35], ["C", 2.15, 2.42, 0.73], ["C", -1.03, -3.09, 0.73], ["Si", 2.07, 2.38, -1.16], ["Si", -1.03, -2.99, -1.16]], "+1": [["Si", -0.91, -0.52, -2.03], ["Si", 1.06, -1.65, 1.19], ["Si", -0.91, 1.75, 1.19], ["C", 0.78, 0.45, -2.21], ["C", 2.33, -0.44, 0.32], ["C", 0.78, 2.24, 0.32], ["Si", -2.17, -1.25, 0.88], ["Si", 2.34, -0.46, -1.6], ["Si", 0.77, 2.26, -1.6], ["Si", 2.34, 1.36, 0.99], ["C", 0.82, -3.24, 0.3], ["C", -0.77, -2.32, -2.3], ["C", -2.4, 0.5, -2.3], ["C", -2.39, 2.34, 0.3], ["C", -0.77, 1.4, 2.98], ["C", 0.83, -1.36, 2.98]], "0": [["Si", -1.03, -0.47, -1.96], ["Si", 0.96, -1.59, 1.3], ["Si", -0.95, 1.66, 1.23], ["C", 0.72, 0.48, -2.17], ["C", 2.29, -0.42, 0.41], ["C", 0.73, 2.26, 0.4], ["Si", -2.17, -1.19, 0.92], ["Si", 2.28, -0.43, -1.52], ["Si", 0.7, 2.28, -1.52], ["Si", 2.28, 1.37, 1.07], ["C", -0.84, -2.28, -2.23], ["C", 0.77, -3.19, 0.39], ["C", -2.5, 0.54, -2.27], ["C", -2.44, 2.36, 0.39], ["C", 0.79, -1.36, 3.09], ["C", -0.83, 1.44, 3.05]], "-1": [["C", 1.17, -1.94, 0.03], ["Si", -2.14, 0.04, 0.83], ["Si", -0.4, 1.07, -2.0], ["Si", 2.0, -0.48, 1.07], ["C", -0.38, -0.86, -2.4], ["C", -1.9, -1.76, 0.09], ["Si", -0.36, 2.52, 0.64], ["Si", 1.18, -1.79, -1.84], ["Si", -0.39, -2.71, 0.73], ["C", 2.68, 0.94, 0.0], ["C", 1.11, -0.03, 2.64], ["Si", -1.93, -1.75, -1.8], ["Si", -0.44, 0.89, 3.19], ["Si", 2.64, 0.91, -1.85], ["C", -2.03, -0.01, 2.7], ["C", 1.19, 1.86, -2.57]]}}}, "notes": {"on all the methods": ["Charges from +5 to −1 were calculated, in a supercell of 96 atoms whose images lie 10.1 Å apart. There, at one mean-value k-point, away from Γ, VASP relaxed 191 defect structures with PBEsol, and then, with r²SCAN, the best at each charge that the defect held. A relaxation stops, often at its first step in the second functional, once it is predicted to gain under 4 meV more in the first or 8 meV in the second (16 after its first step), and that gain is counted. One that runs out of steps may have up to 50 meV left. The size correction (after Kumagai and Oba) uses a static permittivity of 9.8 to 10.4 by axis. Of the structures in PBEsol, 72 began from random distortions on the reported site, at charges of +4, +3, +2, +1, 0 and −1. Where PBEsol left other forms near the best there, the lowest few were relaxed in r²SCAN too. Last, nine in PBEsol began from the best structure of a nearby charge. That stage, with its finds carried to nearby charges, lowered the first supercell's own state by 0.10 eV at +5, 0.12 eV at +3 and 0.45 eV at +2. Each of two sites of C had its own search through the charges. The numbers here are for the site C1, on which the defect costs least in r²SCAN, to within 0.05 eV, at a charge of 0.", "The levels on the other site are only for information, and are from r²SCAN's energies in the first supercell, counted from HSE06's valence-band top. On C2 it costs 0.31 eV more in mid-gap, and has (+3/+2) at 0.91 eV; (+2/+1) at 1.70 eV; (+1/0) at 2.15 eV; (0/−1) at 2.84 eV.", "Only the nearest neighbours are listed, so longer bonds may be left out.", "An element's sites are numbered in the order in which the structure lists them.", "Every value leaves out spin–orbit coupling, which in r²SCAN hardly changes the host's gap. It is strong in the 5d shell of Ta, so any level or spin that involves that shell is less sure.", "The host was relaxed with its symmetry kept. On a coarser k-mesh that both codes took, VASP's gap with the supercell's PAW files differs from our DFT code's in HSE06 by +0.004 eV (+0.1%), and in DD-RSH-CAM by +0.027 eV (+0.8%).", "DD-RSH-CAM's share of exact exchange comes from the electronic permittivity in r²SCAN, and wasn't made self-consistent. Fitted to the screening in the random-phase approximation on r²SCAN's bands, its inverse range is 1.45 Å⁻¹.", "The search can still miss a lower structure. In 91 settled defects of a random sample, twelve further random starting structures at each charge that they held lowered the least energy at some Fermi level by over 0.1 eV in 11, in r²SCAN's first supercell. The median of those falls was 0.4 eV (17% of the gap), and the largest 1.9 eV. Counting unstable charges too, 27 of 424 states fell by over 0.1 eV. This record's values include no such further random structures.", "At a charge of +5, +3 and +2, the stage with random starts replaced the search's earlier state, for a gain of under 0.5 eV. That earlier state didn't go on to any larger supercell or hybrid, where it could be the lower. ", "To scale any error here, 0.1 eV is 3.2% of this crystal's gap in HSE06. The tests and other runs of ours that the methods' notes cite mostly used earlier builds of the programs."], "on r²SCAN": ["Aligned by the mean electrostatic potential, HSE06's valence-band top lies 0.48 eV below r²SCAN's, and its conduction-band bottom 0.05 eV above r²SCAN's, whose gap is 2.61 eV with the supercell's settings. Unless it is said below, a deep level stays put while those edges move, so its depth changes by that edge's shift.", "With r²SCAN, VASP also relaxed the states that are stable or nearly so in a larger supercell, of 184 atoms whose images lie 13.0 Å apart, and corrected them likewise. That changed their energies by −0.14 eV at +4, −0.03 eV at +3, −0.02 eV at +2, 0.00 eV at +1, −0.01 eV at 0, 0.00 eV at 0 with the electron trapped and −0.07 eV at −1. The results include those changes, while the structures and the relaxation that follows a capture are the first cell's. Any other charge takes the change of the nearest one that was repeated without a trapped carrier. Counting from the valence-band top, the first cell alone gave (+3/+2) at 0.51 eV; (+2/+1) at 1.33 eV; (+1/0) at 2.37 eV; (0/−1) unsettled at 3.12 eV.", "At the level (+1/0) the electron is localised on a single Ta (one with 7 Si neighbours). Its energy is taken from the orbital that it fills, in the distorted cell with that orbital empty, since r²SCAN would spread it out, and moves with the conduction-band bottom from r²SCAN to HSE06. The level (0/−1) isn't settled, since if the localised electron comes out too deep, it comes out too near the conduction band. The crossing (+1/−1) doesn't depend on that, and lies 2.71 eV above the valence-band top.", "At a charge of +1, it has 4 Si at 2.29 to 2.66 Å and 3 C at 2.39 Å, where C had 4 Si at 1.89 Å, and lies 0.9 Å off the site. At a charge of +2, with one unpaired electron and 76% of the atoms' spin on one Ta, it has 3 C at 2.30 to 2.58 Å and 4 Si at 2.34 to 2.64 Å, where C had 4 Si at 1.89 Å, and lies 0.9 Å off the site, and one Si atom has moved 1.1 Å away from the defect's site. At a charge of −1, it has 3 C at 2.27 to 2.59 Å and 4 Si at 2.30 to 2.63 Å, where C had 4 Si at 1.89 Å, and lies 1.0 Å off the site, and one Si atom has moved 1.1 Å away from the defect's site. At a charge of +3, it has 3 C at 2.12 Å and 3 Si at 2.35 Å, where C had 4 Si at 1.89 Å (of which 1 Si is now 3.13 Å away), and lies 1.4 Å off the site. At a charge of 0 the defect has the localised electron. 58% of its orbital is on one Ta. The Ta's 7 bonds to Si, of 2.29 to 2.88 Å, shorten by between 0.02 and 0.09 Å.", "At a charge of +5 it or the atoms near it can rearrange, but the best such structure that was found misses being stable by 0.68 eV where it comes nearest: it has 3 C at 2.09 to 2.14 Å and 2 Si at 2.39 Å, where C had 4 Si at 1.89 Å (of which 2 Si are now 2.62 to 3.22 Å away), and lies 1.3 Å off the site, and one Si atom has moved 1.0 Å away from the defect's site.", "At a charge of +2 the defect can capture an electron from the conduction-band bottom, which frees 1.78 eV. The atoms then move, by 7.2 amu^½ Å in mass-weighted distance, and give 0.42 eV to phonons, so the emission peaks at 1.36 eV. Of that relaxation, 0.07 eV is the correction for the cell's size, mostly for the ions' polarisation beyond it. The motion and its forces are only those within the cell. Any error in HSE06's gap passes into these energies. So this capture's relaxation probably includes a step from one well to another, which one pair of parabolas doesn't describe, and no phonon energy, Huang–Rhys factor, barrier or width is given. The two charges' structures weren't found in matching places and orientations, and copies that are alike in the crystal can differ in energy in this supercell at its one k-point. So the final state was relaxed again from its copy nearest the initial structure, and ended 0.06 eV higher. The forces lead towards that copy, so the relaxation and distance above are to it. This isn't the light of a transition within Ta's own d or f shells, which wasn't calculated. In our tests of an earlier version of this method in GaN, emission peaks were 0.15 to 0.9 eV too low, or 4 to 26% of its gap.", "Where Ta has a partly filled d or f shell, its levels are less sure, since r²SCAN misplaces such a shell. The spin isn't settled, since in the first supercell, with two unpaired electrons the charge of +3 lies only about 0.13 eV higher than with none.", "These numbers aren't settled, and are only for information. Counted from the valence-band top, the runs put the level (0/−1) at 3.05 eV.", "The size correction reaches 4.8 eV in the first supercell, so the energy at a charge of +5, +4 and +3 is less sure. HSE06 often makes so wide a gap too narrow, by a few tenths of an eV or, in the widest, by over 2 eV, so levels may lie further from one edge or both than is given, and one just inside the true gap may be missed. The edges' error also passes into the formation energies of charged states, and of those with a shallow or localised carrier.", "The chemical potentials rest on energies at 0 K in r²SCAN, by our DFT code, of the elements, the host and any competing phases, each relaxed within its symmetry and searched for lower magnetic states in small cells. Those phases were picked from lists of known and predicted crystals by earlier calculations and learned potentials' estimates, so one may have been missed. Unmeasured cells that seem to be only the host with a little of the guest weren't counted.", "The potentials depend on a compound of which our lists have no measured structure. If it isn't really so stable, the defect would usually cost less."], "on HSE06": ["Our DFT code then relaxed the perfect cell and ten of the defect's structures in HSE06, on the same lattice. The perfect cell's atoms hardly moved. The valence-band top and the gap of 3.14 eV are HSE06's by our DFT code for the crystal's own cell, whose atoms were relaxed likewise, but on a k-mesh and with its symmetry kept. That hardly changed the gap.", "At each structure's end our DFT code searched for a lower electronic state, with the net spin free. The atoms were held in that search, so it can miss a state that is lower only once they have moved. For the states that count it found none more than 0.03 eV lower.", "With r²SCAN, VASP also relaxed the states that are stable or nearly so in a larger supercell, of 184 atoms whose images lie 13.0 Å apart, and corrected them likewise. That changed their energies by −0.14 eV at +4, −0.03 eV at +3, −0.02 eV at +2, 0.00 eV at +1, 0.00 eV at 0 and −0.07 eV at −1. HSE06 wasn't run in that cell, and its energies at those charges are given the same changes. Any other charge takes the change of the nearest one that was repeated without a trapped carrier. Where its own electron is spread and not trapped, that state takes the change of the one without it.", "As the Fermi level rises through the gap, the defect's charge goes from +3 to +2, then +1, then 0, then −1. (+3/+2) lies 0.40 eV above the valence-band top and 2.74 eV below the conduction-band bottom. (+2/+1) lies 1.28 eV above the valence-band top and 1.86 eV below the conduction-band bottom. (+1/0) lies 2.43 eV above the valence-band top and 0.71 eV below the conduction-band bottom. (0/−1) lies 2.77 eV above the valence-band top and 0.37 eV below the conduction-band bottom.", "Counting from the valence-band top, the study from r²SCAN's energies, in the same gap, has (+3/+2) at 0.51 eV; (+2/+1) at 1.36 eV; (+1/0) at 2.36 eV; (0/−1) unsettled at 3.05 eV. That study's energy at a charge of 0 isn't plain r²SCAN's, whose self-interaction tends to spread a carrier. The trapped electron's energy is taken from its orbital, as calculated in the same structure without that carrier.", "At a charge of +1, it has 4 Si at 2.28 to 2.67 Å and 3 C at 2.36 Å, where C had 4 Si at 1.89 Å, and lies 1.0 Å off the site. At a charge of +2, with one unpaired electron and 59% of the atoms' spin on one Ta, it has 3 C at 2.28 to 2.55 Å and 4 Si at 2.34 to 2.64 Å, where C had 4 Si at 1.89 Å, and lies 1.0 Å off the site, and one Si atom has moved 1.1 Å away from the defect's site. At a charge of 0, with one unpaired electron and 39% of the atoms' spin on one Ta, it has 4 Si at 2.26 to 2.65 Å and 3 C at 2.32 to 2.39 Å, where C had 4 Si at 1.89 Å, and lies 1.0 Å off the site. At a charge of +3, it has 3 C at 2.10 Å and 3 Si at 2.35 Å, where C had 4 Si at 1.89 Å (of which 1 Si is now 3.13 Å away), and lies 1.4 Å off the site. At a charge of −1, it has 3 C at 2.26 to 2.59 Å and 4 Si at 2.31 to 2.61 Å, where C had 4 Si at 1.89 Å, and lies 1.0 Å off the site, and one Si atom has moved 1.1 Å away from the defect's site.", "The defect's own relaxation in HSE06 gained 0.01 eV at +5, 0.01 eV at +4, 0.02 eV at +3, 0.01 eV at +2, 0.01 eV at +1, 0.01 eV at 0 and 0.01 eV at −1. With self-interaction taken out, the study in r²SCAN traps an electron 0.78 eV from the conduction-band bottom, at a charge of 0. Methods can differ by half an eV or more on such a carrier, even on one structure.", "At a charge of +2 the defect can capture an electron from the conduction-band bottom, which frees 1.86 eV. The atoms then move, by 7.3 amu^½ Å in mass-weighted distance, and give 0.42 eV to phonons, so the emission peaks at 1.44 eV. Of that relaxation, 0.07 eV is the correction for the cell's size, mostly for the ions' polarisation beyond it. The motion and its forces are only those within the cell. Any error in HSE06's gap passes into these energies. So this capture's relaxation probably includes a step from one well to another, which one pair of parabolas doesn't describe, and no phonon energy, Huang–Rhys factor, barrier or width is given. The two charges' structures weren't found in matching places and orientations, and copies that are alike in the crystal can differ in energy in this supercell at its one k-point. So the final state was relaxed again from its copy nearest the initial structure, and ended 0.05 eV higher. The forces lead towards that copy, so the relaxation and distance above are to it. This isn't the light of a transition within Ta's own d or f shells, which wasn't calculated. This hybrid's light, as it's calculated here, wasn't checked against measurement.", "Where Ta has a partly filled d or f shell, its levels are less sure, since its starting structures and spins come from semilocal functionals, and a hybrid too can misplace such a shell.", "HSE06 often makes so wide a gap too narrow, by a few tenths of an eV or, in the widest, by over 2 eV, so levels may lie further from one edge or both than is given, and one just inside the true gap may be missed."], "on DD-RSH-CAM": ["Our DFT code then relaxed the perfect cell and ten of the defect's structures in DD-RSH-CAM, on the same lattice. The perfect cell's atoms hardly moved. The valence-band top and the gap of 3.34 eV are DD-RSH-CAM's by our DFT code for the crystal's own cell, whose atoms were relaxed likewise, but on a k-mesh and with its symmetry kept. That hardly changed the gap. DD-RSH-CAM's share of exact exchange falls from 100% at short range to 15% at long range, which is the inverse of the crystal's electronic permittivity, and is half way between at 0.3 Å.", "At each structure's end our DFT code searched for a lower electronic state, with the net spin free. The atoms were held in that search, so it can miss a state that is lower only once they have moved. For the states that count it found none more than 0.03 eV lower.", "With r²SCAN, VASP also relaxed the states that are stable or nearly so in a larger supercell, of 184 atoms whose images lie 13.0 Å apart, and corrected them likewise. That changed their energies by −0.14 eV at +4, −0.03 eV at +3, −0.02 eV at +2, 0.00 eV at +1, 0.00 eV at 0 and −0.07 eV at −1. DD-RSH-CAM wasn't run in that cell, and its energies at those charges are given the same changes. Any other charge takes the change of the nearest one that was repeated without a trapped carrier. Where its own electron is spread and not trapped, that state takes the change of the one without it.", "As the Fermi level rises through the gap, the defect's charge goes from +3 to +2, then +1, then 0, then −1. (+3/+2) lies 0.50 eV above the valence-band top and 2.84 eV below the conduction-band bottom. (+2/+1) lies 1.43 eV above the valence-band top and 1.91 eV below the conduction-band bottom. (+1/0) lies 2.57 eV above the valence-band top and 0.77 eV below the conduction-band bottom. (0/−1) lies 2.86 eV above the valence-band top and 0.48 eV below the conduction-band bottom.", "Counting from the valence-band top, the study from r²SCAN's energies, in HSE06's gap of 3.1 eV, has (+3/+2) at 0.51 eV; (+2/+1) at 1.36 eV; (+1/0) at 2.36 eV; (0/−1) unsettled at 3.05 eV. That puts (+3/+2) 2.63 eV, (+2/+1) 1.78 eV and (+1/0) 0.78 eV below HSE06's conduction-band bottom. That study's energy at a charge of 0 isn't plain r²SCAN's, whose self-interaction tends to spread a carrier. The trapped electron's energy is taken from its orbital, as calculated in the same structure without that carrier.", "At a charge of +1, it has 4 Si at 2.29 to 2.68 Å and 3 C at 2.36 Å, where C had 4 Si at 1.89 Å, and lies 1.0 Å off the site. At a charge of +2, with one unpaired electron and 58% of the atoms' spin on one Ta, it has 3 C at 2.29 to 2.54 Å and 4 Si at 2.33 to 2.64 Å, where C had 4 Si at 1.89 Å, and lies 0.9 Å off the site, and one Si atom has moved 1.1 Å away from the defect's site. At a charge of 0, with one unpaired electron and 38% of the atoms' spin on one Ta, it has 4 Si at 2.26 to 2.66 Å and 3 C at 2.32 to 2.39 Å, where C had 4 Si at 1.89 Å, and lies 1.0 Å off the site. At a charge of +3, it has 3 C at 2.10 Å and 3 Si at 2.35 Å, where C had 4 Si at 1.89 Å (of which 1 Si is now 3.13 Å away), and lies 1.4 Å off the site. At a charge of −1, it has 3 C at 2.26 to 2.59 Å and 4 Si at 2.31 to 2.62 Å, where C had 4 Si at 1.89 Å, and lies 1.0 Å off the site, and one Si atom has moved 1.1 Å away from the defect's site.", "At a charge of +5 it can rearrange, but the best such structure that was found misses being stable by 0.63 eV where it comes nearest: it has 3 C at 2.10 Å and 2 Si at 2.38 Å, where C had 4 Si at 1.89 Å (of which 2 Si are now 2.64 to 3.23 Å away), and lies 1.3 Å off the site, and one Si atom has moved 1.0 Å away from the defect's site.", "The defect's own relaxation in DD-RSH-CAM gained 0.01 eV at +5, 0.01 eV at +4, 0.01 eV at +3, 0.01 eV at +2, 0.01 eV at +1, 0.01 eV at 0 and 0.01 eV at −1. With self-interaction taken out, the study in r²SCAN traps an electron 0.78 eV from the conduction-band bottom, at a charge of 0. Methods can differ by half an eV or more on such a carrier, even on one structure.", "At a charge of +2 the defect can capture an electron from the conduction-band bottom, which frees 1.91 eV. The atoms then move, by 7.1 amu^½ Å in mass-weighted distance, and give 0.36 eV to phonons, so the emission peaks at 1.56 eV. Of that relaxation, 0.07 eV is the correction for the cell's size, mostly for the ions' polarisation beyond it. The motion and its forces are only those within the cell. Any error in DD-RSH-CAM's gap passes into these energies. So this capture's relaxation probably includes a step from one well to another, which one pair of parabolas doesn't describe, and no phonon energy, Huang–Rhys factor, barrier or width is given. The two charges' structures weren't found in matching places and orientations, and copies that are alike in the crystal can differ in energy in this supercell at its one k-point. So the final state was relaxed again from its copy nearest the initial structure, and ended 0.06 eV higher. The forces lead towards that copy, so the relaxation and distance above are to it. This isn't the light of a transition within Ta's own d or f shells, which wasn't calculated. This hybrid's light, as it's calculated here, wasn't checked against measurement.", "Where Ta has a partly filled d or f shell, its levels are less sure, since its starting structures and spins come from semilocal functionals, and a hybrid too can misplace such a shell."]}, "run_times": ["HSE06 single point, with a search for lower states, in our DFT code (96 atoms): 147 s on 8 vCPUs (AMD EPYC).", "HSE06 relaxation, with a search for lower states, in our DFT code, 4 runs (96 atoms): 65 to 316 s each on 8 vCPUs (AMD EPYC).", "HSE06 band edges of the host in our DFT code, 2 runs (8 atoms): 6 to 9 s each on 16 vCPUs (AMD EPYC).", "HSE06 relaxation of the host's own cell in our DFT code (8 atoms): 11 s on 8 vCPUs (AMD EPYC).", "HSE06 relaxation, with a search for lower states, in our DFT code, 8 runs (96 atoms): 13 to 29 s each on one H200.", "DD-RSH-CAM single point, with a search for lower states, in our DFT code (96 atoms): 237 s on 8 vCPUs (AMD EPYC).", "DD-RSH-CAM relaxation, with a search for lower states, in our DFT code, 4 runs (96 atoms): 75 to 861 s each on 8 vCPUs (AMD EPYC, Intel Xeon).", "DD-RSH-CAM band edges of the host in our DFT code, 2 runs (8 atoms): 7 to 9 s each on 16 vCPUs (AMD EPYC).", "DD-RSH-CAM relaxation of the host's own cell in our DFT code (8 atoms): 19 s on 8 vCPUs (AMD EPYC).", "DD-RSH-CAM relaxation, with a search for lower states, in our DFT code, 8 runs (96 atoms): 20 to 40 s each on one H200.", "HSE06 single point, with a search for lower states, in our DFT code (96 atoms): 9 s on one H200.", "DD-RSH-CAM single point, with a search for lower states, in our DFT code (96 atoms): 11 s on one H200.", "HSE06 single point of a reference in our DFT code, 2 runs (1 to 4 atoms): 16 to 18 s each on 8 vCPUs (AMD EPYC).", "r²SCAN single point, with a search for lower states, in our DFT code, 6 runs (96 atoms): 39 to 87 s each on 8 vCPUs (AMD EPYC, Intel Xeon).", "r²SCAN single point of a reference in our DFT code, 2 runs (1 to 4 atoms): 4 s each on 8 vCPUs (AMD EPYC).", "G₀W₀ of the host in our DFT code (8 atoms): 7 s on 16 vCPUs (AMD EPYC).", "G₀W₀ of a doped supercell in our DFT code, 2 runs (96 atoms): 59 to 79 s each on 16 vCPUs (Intel Xeon)."]}